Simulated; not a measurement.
{"formula": "Y3Co2B2N3", "space_group": "I4/mmm", "property": "Bader charges", "method": {"name": "r²SCAN, with Bader's analysis of the density", "program": "our DFT code", "known_error": "In our tests on over 100 crystals, our DFT code's and VASP's mean charges of an element differed by 0.01 e in the median, and by about 0.3 e at most, in perchlorates, where our DFT code's match a calculation with all the electrons."}, "notes": ["Sites are numbered by element in the order of the structure's list, and are given only where an element's atoms differ by 0.05 e or more.", "A Bader charge is not an oxidation state: in a salt it's usually smaller, and in an alloy it also counts how the atoms share the space.", "Our own script averages the atoms' charges, and gives any maximum of the density on a bond between two like atoms of a non-metal or metalloid to those atoms.", "Electrons between the atoms, as in an electride, count as an atom's unless the density has a maximum there."], "caution": "The crystal's structure or ground state is in some doubt; see the notes after the results.", "structure": {"cell": {"a": 3.458, "c": 19.902}, "sites": [["Y", "2a", 0, 0, 0], ["Y", "4e", 0, 0, 0.3758], ["Co", "4d", 0, 0.5, 0.25], ["B", "4e", 0, 0, 0.1939], ["N", "2b", 0, 0, 0.5], ["N", "4e", 0, 0, 0.118]], "relaxed_in": "r²SCAN", "starting_structure": "a calculated one from the Alexandria database"}, "values": {"mean_charges_e": {"Y": 1.94, "Co": -0.18, "B": 0.34, "N": -2.05}, "charges_of_unlike_sites_e": {"N1": -1.96, "N2": -2.09}, "mean_basin_volumes_Å3": {"Y": 12.7, "Co": 11.6, "B": 6.6, "N": 14.8}}, "ground_state": {"method": "r²SCAN", "program": "our DFT code", "energy_above_hull_meV_per_atom": 0, "magnetic_order": "ferromagnetic", "kind_of_order_is_decided_in_this_method": false}, "notes_on_the_results": {"notes": ["The remaining notes are on the crystal's structure and ground state.", "The magnetic order is undecided, since the lowest states are too close to rank with confidence. DFT often gives a metal weak moments that the real one lacks, so this one's may not be real."]}, "run_times": {"this_property": ["Our DFT code, r²SCAN single point with Bader charges (10 atoms, 800 k-points, spin-polarised): 31 s on 16 vCPUs (AMD EPYC)."]}}